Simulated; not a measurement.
{"material": "amorphous SiO₂/largely crystalline HfO₂ with an oxide layer of 50% Na and 50% Tc, at 10.9×10¹⁴ cations/cm²", "family": "thinner and thicker dipole layers between amorphous silica and largely crystalline hafnia", "design": {"dopant": "Na", "codopant": "Tc", "share": 50, "cations": 12}, "added_cations_1e14_per_cm2": {"Na": 5.44, "Tc": 5.44}, "method": "Learned potentials made this structure. NEP89 quenched the two films, and PET-MAD relaxed them, and then, with every mass set to 25 u, melted the middle of the stack at 5000 K, held it at 3200 K for 4.5 ps, cooled it to 1400 K in 9 ps and then to 100 K, and relaxed it. r²SCAN at 500 eV (PAW, Γ point, dipole correction) then relaxed it for up to 12 steps, towards 0.12 eV/Å. Atoms tagged 0 stayed where the potentials put them, and those tagged 2 moved as one body. The undoped stacks' and crystalline oxides' values were calculated beforehand in the DFT code, with the same PAW files. A threshold shift is the vacuum step of a blank, which is the same stack with a layer of HfO₂, less this stack's. In trials with Tc alone, at eight cations a cell, no chain of bonds joined the silica to the hafnia in 8 of 11 cells. The shift of such a cell is that of two separate faces with the oxide between them, and not of a bonded gate stack. The blank's layer has as many cations as this one. What HSE06 adds to the blank is taken from a blank with eight. No cell was tested for whether bonds still join the silica to the hafnia.", "check_against_measurements": "At this dose the method failed its check. With La, Al and Y, mean shifts from the blank were 0.37 V off, where predicting no shift gives 0.29, though the three came out in the measured order. From the stack with no layer, which wasn't the check's zero, they were 0.20 V off. The measured values were interpolated or scaled from other doses, and the other elements and quantities are unchecked at this one. No measured shift was compared for Na. No measured shift was compared for Tc.", "limits": "There is no silicon channel, gate metal or fixed charge, and the layer was put at the interface by hand. The potentials have no explicit long-range electrostatics. PET-MAD's energies favour large dipoles more than r²SCAN's do, so it probably exaggerates differences between layers. The slab's free faces can set its gap. The melt's height is fixed by an assumed volume for each oxide, which the added thickness mostly repeats.", "note": "This is one small glass. Its step scatters from glass to glass by 0.6 to 1.2 V, depending on the layer, so only the mean of many is a prediction. A state's shares are as the DFT code divides it among the atoms, and another division would give other shares.", "zero_of_the_shifts": "The blank only adds HfO₂ to HfO₂, which should shift nothing, yet its vacuum step lies 0.41 ± 0.05 V from that of the stack with no layer, for an unknown cause. So the zero of these shifts is unsure by about that much, and those from the blank were mostly more negative than the measured ones.", "left_out_of_the_mean_because": "the gap was under 0.2 eV", "r2SCAN": {"vacuum_step_hafnia_less_silica_eV": 2.321, "slab_gap_eV": 0.034, "highest_filled_state_shares": {"O": 0.34, "Si": 0.0, "Hf": 0.03, "Na": 0.01, "Tc": 0.61}, "lowest_empty_state_shares": {"O": 0.47, "Si": 0.0, "Hf": 0.0, "Na": 0.01, "Tc": 0.51}, "threshold_shift_V": -4.303, "largest_force_left_eV_per_angstrom": 0.264, "dopants": {"Na": {"effective_coordination_number": 4.31, "oxygen_bond_angstrom": 2.363, "share_of_its_oxygens_on_Si": 0.38, "share_of_its_oxygens_on_Hf": 0.24}, "Tc": {"effective_coordination_number": 4.0, "oxygen_bond_angstrom": 1.74, "share_of_its_oxygens_on_Si": 0.04, "share_of_its_oxygens_on_Hf": 0.38}}, "Si_O_Si_bridges": 47, "oxygens_on_one_Si": 2, "O_O_bonds": 1}, "structure_from_the_learned_potentials": {"cell_angstrom": [10.5, 10.5, 32.0], "elements": "O Si O O O O O O O O O O O Si Si Si O O Si Si O O O O Si Si O Si Si O Si O Si O O O O Si O Si Si O O O Si O O O O O Si O O O O O O O Si O Si O Si O O Si Si Si Si O O O Hf O O Hf Hf O O O O O O O O O O O O Hf O O O Hf O Hf O O O O O O Hf O Hf O O Hf Hf Hf O O Hf O O O Hf Hf O O O O Hf O Hf Hf O Hf O Hf O Hf O O Hf Hf O O O Hf O O O Hf O Na O Na O Na O Na O Tc Tc O Tc O O O O Na O O Na O O O O O O O Tc O Tc O O Tc O O", "tags": "011001110001000011001101111100011001001110000010100101100001111000110011111211222221112122211112112122211122112122221122112121221122211222111212111111111111111111111111111111111111", "positions_angstrom": [[9.02, 7.674, 6.056], [7.835, 7.681, 12.2], [2.639, 4.624, 9.592], [6.569, 7.898, 8.666], [5.704, 0.952, 7.707], [2.861, 8.338, 12.361], [6.671, 6.576, 12.456], [2.484, 1.868, 9.493], [7.184, 9.766, 6.118], [5.627, 4.313, 5.49], [6.888, 3.154, 7.374], [9.784, 4.843, 10.124], [9.786, 10.264, 6.015], [10.114, 6.482, 6.394], [3.222, 9.884, 6.336], [6.782, 3.162, 5.746], [9.913, 5.662, 15.199], [1.324, 6.402, 13.505], [4.653, 4.762, 6.755], [9.652, 3.538, 6.03], [5.596, 5.839, 10.274], [3.772, 7.499, 10.098], [3.261, 10.345, 7.888], [8.392, 2.936, 11.212], [5.514, 5.568, 11.867], [2.672, 6.259, 9.705], [2.253, 9.755, 10.157], [10.199, 6.003, 13.666], [9.175, 4.836, 8.652], [6.327, 1.685, 5.256], [5.993, 0.391, 6.183], [7.207, 10.155, 10.075], [3.457, 8.877, 10.923], [0.166, 2.249, 5.889], [3.303, 5.57, 6.331], [9.928, 4.629, 12.761], [5.41, 5.811, 7.721], [2.508, 6.942, 6.748], [6.032, 2.68, 9.755], [6.705, 2.772, 11.247], [7.718, 8.791, 9.36], [2.224, 7.022, 8.34], [3.272, 8.268, 6.255], [9.987, 6.098, 7.986], [8.67, 9.215, 6.546], [1.891, 0.118, 5.714], [8.336, 7.863, 10.587], [4.352, 3.371, 7.592], [6.428, 1.295, 11.935], [10.084, 5.055, 5.583], [0.534, 0.724, 6.418], [0.642, 2.965, 10.942], [1.067, 7.062, 6.036], [0.042, 0.438, 11.862], [6.064, 4.025, 12.076], [8.748, 9.251, 8.168], [8.274, 3.358, 5.174], [9.363, 3.619, 7.613], [5.638, 2.512, 8.18], [3.221, 3.128, 11.753], [6.346, 10.226, 11.497], [4.003, 5.938, 12.466], [9.823, 3.822, 11.366], [4.597, 10.316, 5.616], [0.81, 0.624, 8.047], [6.348, 6.304, 8.921], [2.307, 3.178, 10.511], [2.526, 6.722, 12.455], [2.168, 0.381, 8.937], [7.698, 5.417, 8.916], [4.805, 9.761, 11.187], [1.707, 6.448, 11.029], [5.458, 9.628, 22.647], [1.035, 0.062, 18.686], [7.099, 8.718, 23.224], [2.003, 0.713, 26.393], [2.062, 4.405, 22.597], [5.206, 1.059, 22.609], [3.752, 7.112, 26.825], [3.752, 9.919, 26.766], [7.251, 9.921, 26.773], [7.254, 1.862, 26.824], [3.753, 4.67, 26.771], [3.727, 6.512, 18.804], [7.452, 3.068, 23.03], [10.496, 7.005, 17.674], [8.993, 4.716, 24.817], [0.282, 2.163, 20.448], [9.002, 7.438, 25.009], [9.002, 0.716, 26.396], [5.501, 9.964, 24.812], [4.72, 0.118, 14.609], [6.335, 10.161, 20.739], [6.491, 1.951, 21.497], [0.085, 8.306, 23.199], [2.003, 5.964, 26.398], [3.361, 1.064, 16.783], [6.023, 8.219, 18.576], [8.992, 9.965, 24.811], [5.899, 10.388, 17.229], [7.251, 4.672, 26.779], [5.502, 4.716, 24.816], [5.504, 0.715, 26.397], [8.865, 9.178, 19.075], [5.146, 5.298, 22.879], [3.687, 8.712, 23.072], [3.753, 1.86, 26.823], [0.254, 3.301, 25.297], [7.299, 3.129, 18.363], [1.881, 7.698, 22.452], [2.0, 4.712, 24.815], [8.972, 0.613, 14.356], [3.755, 8.55, 25.294], [2.004, 2.186, 25.006], [5.503, 7.437, 25.012], [2.0, 9.961, 24.81], [7.177, 10.144, 18.965], [9.232, 6.496, 22.97], [0.251, 9.92, 26.763], [0.254, 7.112, 26.823], [3.836, 3.687, 23.246], [5.62, 4.104, 21.332], [0.253, 8.549, 25.293], [0.748, 5.984, 22.739], [7.253, 3.306, 25.3], [9.896, 7.641, 19.63], [7.254, 7.114, 26.826], [3.754, 3.301, 25.297], [2.927, 1.972, 19.422], [9.243, 2.909, 22.038], [0.255, 1.861, 26.822], [9.002, 5.966, 26.4], [5.505, 2.188, 25.011], [1.117, 7.899, 20.623], [7.45, 5.388, 20.673], [5.504, 5.965, 26.401], [9.003, 2.189, 25.009], [0.252, 4.67, 26.768], [8.731, 7.324, 21.228], [4.348, 3.734, 19.659], [3.33, 6.168, 22.596], [2.003, 7.435, 25.008], [0.79, 2.654, 17.74], [7.252, 8.555, 25.297], [7.832, 7.021, 16.476], [9.543, 1.162, 9.88], [8.594, 6.078, 18.994], [0.142, 7.989, 10.576], [7.12, 9.149, 12.475], [1.378, 8.69, 16.913], [3.856, 8.821, 20.268], [10.36, 3.3, 15.725], [10.228, 9.529, 12.25], [1.25, 1.706, 19.078], [10.493, 0.164, 13.792], [5.664, 2.186, 19.546], [4.777, 7.569, 19.598], [6.066, 4.759, 18.93], [5.122, 5.608, 15.91], [3.65, 8.847, 16.514], [6.015, 3.011, 16.582], [8.959, 9.802, 22.51], [3.762, 3.459, 14.936], [5.611, 6.761, 20.933], [3.372, 1.801, 13.433], [9.192, 7.177, 12.982], [0.597, 9.416, 14.806], [9.211, 4.898, 21.676], [2.76, 4.217, 20.745], [8.004, 3.425, 20.226], [3.591, 4.021, 17.677], [8.648, 4.222, 17.167], [4.632, 4.044, 16.265], [7.127, 5.882, 22.737], [4.43, 10.352, 16.276], [1.034, 1.514, 14.109], [7.976, 1.298, 18.3], [9.018, 6.04, 17.072], [8.354, 1.187, 21.541], [0.431, 3.198, 23.104]]}, "structure_after_r2SCAN": {"cell_angstrom": [10.5, 10.5, 32.0], "elements": "O Si O O O O O O O O O O O Si Si Si O O Si Si O O O O Si Si O Si Si O Si O Si O O O O Si O Si Si O O O Si O O O O O Si O O O O O O O Si O Si O Si O O Si Si Si Si O O O Hf O O Hf Hf O O O O O O O O O O O O Hf O O O Hf O Hf O O O O O O Hf O Hf O O Hf Hf Hf O O Hf O O O Hf Hf O O O O Hf O Hf Hf O Hf O Hf O Hf O O Hf Hf O O O Hf O O O Hf O Na O Na O Na O Na O Tc Tc O Tc O O O O Na O O Na O O O O O O O Tc O Tc O O Tc O O", "tags": "011001110001000011001101111100011001001110000010100101100001111000110011111211222221112122211112112122211122112122221122112121221122211222111212111111111111111111111111111111111111", "positions_angstrom": [[9.02, 7.674, 6.056], [7.857, 7.688, 12.173], [2.657, 4.645, 9.509], [6.569, 7.898, 8.666], [5.704, 0.952, 7.707], [2.864, 8.346, 12.316], [6.732, 6.549, 12.418], [2.528, 1.875, 9.436], [7.184, 9.766, 6.118], [5.627, 4.313, 5.49], [6.888, 3.154, 7.374], [9.813, 4.826, 10.091], [9.786, 10.264, 6.015], [10.114, 6.482, 6.394], [3.222, 9.884, 6.336], [6.782, 3.162, 5.746], [9.832, 5.7, 15.045], [1.342, 6.452, 13.462], [4.653, 4.762, 6.755], [9.652, 3.538, 6.03], [5.59, 5.835, 10.257], [3.78, 7.518, 10.061], [3.261, 10.345, 7.888], [8.428, 2.936, 11.162], [5.553, 5.564, 11.855], [2.687, 6.27, 9.701], [2.253, 9.766, 10.15], [10.228, 6.026, 13.572], [9.175, 4.836, 8.652], [6.327, 1.685, 5.256], [5.993, 0.391, 6.183], [7.213, 10.154, 10.065], [3.476, 8.892, 10.898], [0.166, 2.249, 5.889], [3.303, 5.57, 6.331], [9.98, 4.65, 12.674], [5.41, 5.811, 7.721], [2.508, 6.942, 6.748], [6.06, 2.686, 9.736], [6.738, 2.772, 11.237], [7.723, 8.788, 9.366], [2.224, 7.022, 8.34], [3.272, 8.268, 6.255], [9.987, 6.098, 7.986], [8.67, 9.215, 6.546], [1.891, 0.118, 5.714], [8.35, 7.854, 10.557], [4.352, 3.371, 7.592], [6.484, 1.298, 11.894], [10.084, 5.055, 5.583], [0.534, 0.724, 6.418], [0.724, 2.997, 10.883], [1.067, 7.062, 6.036], [-0.02, 0.59, 11.747], [6.111, 4.03, 12.052], [8.748, 9.251, 8.168], [8.274, 3.358, 5.174], [9.363, 3.619, 7.613], [5.638, 2.512, 8.18], [3.332, 3.19, 11.632], [6.341, 10.23, 11.502], [4.058, 5.979, 12.426], [9.881, 3.799, 11.324], [4.597, 10.316, 5.616], [0.81, 0.624, 8.047], [6.348, 6.304, 8.921], [2.361, 3.202, 10.438], [2.576, 6.725, 12.448], [2.168, 0.381, 8.937], [7.698, 5.417, 8.916], [4.828, 9.764, 11.09], [1.748, 6.424, 11.026], [4.952, 9.909, 22.054], [0.688, 0.146, 18.193], [6.588, 8.99, 22.615], [1.509, 0.975, 25.79], [1.567, 4.653, 21.991], [4.705, 1.347, 21.996], [3.258, 7.374, 26.222], [3.258, 10.181, 26.163], [6.757, 10.183, 26.17], [6.76, 2.124, 26.221], [3.259, 4.932, 26.168], [3.174, 7.286, 18.044], [7.002, 3.298, 22.401], [10.136, 7.199, 17.343], [8.499, 4.978, 24.214], [-0.094, 2.348, 19.816], [8.507, 7.7, 24.406], [8.508, 0.978, 25.793], [5.007, 10.226, 24.209], [4.751, 0.084, 13.88], [5.941, 10.466, 20.208], [6.027, 2.183, 20.891], [-0.419, 8.558, 22.602], [1.509, 6.226, 25.795], [3.299, 1.505, 15.732], [5.628, 8.709, 18.02], [8.498, 10.227, 24.208], [5.67, 10.762, 16.575], [6.756, 4.934, 26.176], [5.008, 4.978, 24.213], [5.01, 0.977, 25.794], [8.498, 9.545, 18.572], [4.635, 5.518, 22.28], [3.201, 8.957, 22.501], [3.258, 2.122, 26.22], [-0.241, 3.563, 24.694], [6.829, 3.412, 17.751], [1.414, 7.964, 21.913], [1.506, 4.974, 24.212], [8.738, 1.001, 14.278], [3.26, 8.812, 24.692], [1.509, 2.447, 24.403], [5.009, 7.699, 24.409], [1.506, 10.223, 24.207], [6.86, 10.554, 18.471], [8.773, 6.769, 22.405], [-0.244, 10.182, 26.16], [-0.241, 7.374, 26.22], [3.34, 3.927, 22.633], [5.131, 4.349, 20.697], [-0.241, 8.811, 24.69], [0.269, 6.245, 22.132], [6.759, 3.568, 24.697], [9.46, 7.965, 19.141], [6.76, 7.376, 26.223], [3.259, 3.563, 24.694], [2.55, 2.106, 18.78], [8.759, 3.194, 21.399], [-0.24, 2.123, 26.219], [8.507, 6.228, 25.798], [5.011, 2.45, 24.408], [0.721, 8.204, 20.069], [6.975, 5.689, 20.106], [5.01, 6.227, 25.798], [8.509, 2.451, 24.406], [-0.243, 4.932, 26.166], [8.247, 7.614, 20.694], [3.849, 3.873, 19.115], [2.857, 6.415, 21.966], [1.508, 7.697, 24.405], [0.411, 2.672, 17.09], [6.758, 8.816, 24.694], [7.619, 7.283, 15.718], [9.349, 1.09, 9.855], [8.011, 6.493, 18.448], [0.208, 8.104, 11.004], [7.098, 9.123, 12.444], [1.326, 8.644, 16.799], [3.57, 9.28, 19.867], [9.632, 3.334, 15.383], [9.926, 9.797, 12.202], [0.863, 1.814, 18.482], [10.272, 0.534, 13.722], [5.248, 2.355, 18.929], [4.343, 8.056, 18.982], [5.41, 4.94, 18.186], [4.816, 6.293, 15.807], [3.386, 9.257, 15.938], [5.559, 3.508, 15.921], [8.438, 10.074, 21.902], [3.357, 4.428, 14.586], [5.079, 6.972, 20.151], [2.973, 2.429, 13.608], [9.269, 7.216, 12.85], [0.444, 9.869, 14.778], [8.727, 5.184, 21.074], [2.241, 4.411, 20.134], [7.498, 3.754, 19.609], [3.05, 4.466, 17.24], [8.222, 4.492, 16.74], [4.272, 4.715, 15.996], [6.591, 6.147, 22.1], [4.295, 10.639, 15.526], [0.719, 1.982, 13.866], [7.637, 1.647, 17.626], [8.628, 6.33, 16.605], [7.929, 1.468, 20.771], [-0.064, 3.455, 22.478]]}, "run_times": ["melt and quench of 2 cells with the learned potential PET-MAD, 64 runs (180 atoms): 3,535 to 6,091 s each on 4 vCPUs (AMD EPYC).", "r²SCAN relaxation, 128 runs (180 atoms): 208 to 1,401 s each on 16 vCPUs (AMD EPYC, Intel Xeon).", "HSE06 single point (180 atoms): 2,008 s on 16 vCPUs (AMD EPYC)."]}